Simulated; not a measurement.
{"formula": "Sr(OH)2·H2O", "space_group": "Pmc2_1", "property": "Seebeck coefficient against doping and temperature", "of": {"carriers": "electrons"}, "method": {"name": "Boltzmann equation at a constant relaxation time, on r²SCAN's bands with spin–orbit coupling and without rVV10", "program": "The DFT code and BoltzTraP2 26.3.1", "known_error": "In our only tests with gaps over 1 eV in r²SCAN, on three oxides and TiCoSb, whose gaps reach 2.2 eV, it fell short of all 14 measured coefficients, typically by a third."}, "notes": ["BoltzTraP2 interpolated the bands from 142 k-points that symmetry leaves distinct, and misses further points near the edges by about 1 meV.", "Each mass is that of one parabolic band with as many electrons and the same conductivity or Seebeck coefficient.", "The values without an axis are for grains of all orientations side by side.", "While one sign of carrier conducts, the coefficient depends on how the relaxation time changes with energy, and not on its length. The second set of values has scattering in proportion to the density of states, which in doped crystals missed measurements by more, nearly always falling short, and sometimes had the wrong sign.", "The highest power factor is sought among the dopings of 10¹⁷ to 10²¹ per cm³ that give the coefficient the carriers' own sign, and leave the Fermi level within 0.5 eV of the gap.", "Doping only moves the Fermi level in the static crystal's bands, which is crude at 10²¹ per cm³. Phonon drag and polarons are left out, and whether the crystal can be so doped or so heated isn't calculated.", "The remaining notes are on the crystal's structure and ground state.", "The gap in r²SCAN+rVV10 is typically 20 to 30% too narrow, by our tests."], "caution": "Some of these results are doubtful; see the notes after them.", "structure": {"cell": {"a": 3.646, "b": 6.117, "c": 6.578}, "sites": [["Sr", "2a", 0, 0.1317, 0], ["O", "2a", 0, 0.2837, 0.3767], ["O", "2b", 0.5, 0.0632, 0.7162], ["O", "2b", 0.5, 0.4426, 0.011], ["H", "2b", 0.5, 0.2029, 0.648], ["H", "2b", 0.5, 0.4696, 0.1556], ["H", "4c", 0.2091, 0.3766, 0.4245]], "relaxed_in": "r²SCAN+rVV10", "starting_structure": "a calculated one from the Materials Project"}, "values": {"net_doping_per_cm3": [1e+18, 1e+19, 1e+20, 1e+21], "seebeck_coefficient_microvolt_per_K": {"300 K": [-405, -214, -69, null], "600 K": [-495, -300, -126, null], "900 K": [-549, -352, -168, null]}, "seebeck_coefficient_with_scattering_by_density_of_states_microvolt_per_K": {"300 K": [-355, -171, -44, null], "600 K": [-446, -252, -88, null], "900 K": [-498, -302, -123, null]}, "seebeck_coefficient_by_axis_microvolt_per_K": {"a": {"300 K": [-405, -214, -69, null], "600 K": [-495, -300, -126, null], "900 K": [-549, -352, -168, null]}, "b": {"300 K": [-404, -214, -68, null], "600 K": [-494, -299, -124, null], "900 K": [-547, -350, -166, null]}, "c": {"300 K": [-405, -215, -70, null], "600 K": [-496, -301, -127, null], "900 K": [-551, -354, -170, null]}}, "conductivity_over_relaxation_time_1e18_per_ohm_m_s": {"300 K": [0.055, 0.55, 5.2, null], "600 K": [0.053, 0.53, 5.1, null], "900 K": [0.052, 0.52, 5.0, null]}, "conductivity_over_relaxation_time_by_axis_1e18_per_ohm_m_s": {"a": {"300 K": [0.052, 0.52, 4.9, null], "600 K": [0.05, 0.5, 4.8, null], "900 K": [0.049, 0.49, 4.7, null]}, "b": {"300 K": [0.053, 0.52, 5.0, null], "600 K": [0.051, 0.51, 4.8, null], "900 K": [0.049, 0.49, 4.7, null]}, "c": {"300 K": [0.061, 0.6, 5.8, null], "600 K": [0.059, 0.59, 5.7, null], "900 K": [0.058, 0.57, 5.6, null]}}, "fermi_level_above_the_conduction_band_bottom_eV": {"300 K": [-0.06, 0.01, 0.15, null], "600 K": [-0.17, -0.04, 0.13, null], "900 K": [-0.3, -0.12, 0.11, null]}, "conductivity_mass_in_electron_masses": {"300 K": [0.51, 0.51, 0.54, null], "600 K": [0.53, 0.53, 0.55, null], "900 K": [0.54, 0.55, 0.56, null]}, "seebeck_mass_in_electron_masses": {"300 K": [0.5, 0.5, 0.51, null], "600 K": [0.51, 0.51, 0.52, null], "900 K": [0.51, 0.51, 0.52, null]}, "highest_power_factor_over_relaxation_time_1e10_W_per_m_K2_s": {"300 K": 2.9, "600 K": 8.1, "900 K": 15}, "doping_at_that_power_factor_per_cm3": {"300 K": 3e+19, "600 K": 9e+19, "900 K": 2e+20}, "seebeck_coefficient_at_that_power_factor_microvolt_per_K": {"300 K": -131, "600 K": -135, "900 K": -134}, "gap_of_these_bands_eV": 5.1}, "ground_state": {"method": "r²SCAN+rVV10", "program": "dft", "energy_above_hull_meV_per_atom": 0, "magnetic_order": "none"}, "notes_on_the_results": {"notes": ["The bands have a gap of 5.10 eV, against a gap of 5.11 eV without spin–orbit coupling.", "Within 0.3 eV of their bottom, the conduction bands have minima at Γ (one valley).", "A null Seebeck coefficient at one doping is where the Fermi level would lie over 0.5 eV beyond the gap, which wasn't calculated.", "The remaining notes are on the crystal's structure and ground state.", "Learned potentials relaxed some other structures of this formula and put them higher, and DFT didn't calculate them, so one may still be lower."]}, "run_times": {"this_property": ["r²SCAN single point, 2 runs (16 atoms): 5 s (60 k-points) and 10 s (240 k-points) on 4 vCPUs (AMD EPYC).", "r²SCAN single point with band energies (16 atoms, 60 k-points, bands at 102 k-points): 7 s on 16 vCPUs (AMD EPYC).", "r²SCAN single point with band energies (16 atoms, 60 k-points, bands at 15 k-points): 5 s on 4 vCPUs (AMD EPYC).", "r²SCAN+SOC single point with band energies, 3 runs (16 atoms, 60 k-points): from 9 s (bands at 31 k-points) to 17 s (bands at 83 k-points) on 16 vCPUs (AMD EPYC), summing to 39 s.", "BoltzTraP2, band interpolation and Boltzmann transport (16 atoms, 18 bands, 142 irreducible k-points): 8 s on 4 vCPUs (AMD EPYC).", "BoltzTraP2, band interpolation and search for valleys (16 atoms, 18 bands, 142 irreducible k-points): 3 s on 4 vCPUs (AMD EPYC).", "Together these used 14 vCPU-minutes."]}}